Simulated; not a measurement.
{"formula": "RhSF", "space_group": "P3m1", "property": "point defect", "of": {"defect": "F vacancy"}, "method": {"name": "DD-RSH-CAM supercell at one k-point, with the atoms held where r²SCAN+rVV10 left them after a search in PBEsol, and corrected for its size", "program": "VASP 6.6.1, with our DFT code for the band gap and the permittivities, and pydefect 0.10.1 for the correction", "known_error": "Seven anion vacancies' levels were 0.2 eV from measured ones on average."}, "notes": ["Charges from +1 to −1 were calculated, in a supercell of 54 atoms whose images lie 9.8 Å apart. There, at one mean-value k-point, away from Γ, VASP relaxed five defect structures with PBEsol, and then, with r²SCAN+rVV10, the best at each charge that the defect held. A relaxation stops, often at its first step in the second functional, once it is predicted to gain under 4 meV more in the first or 8 meV in the second, and that gain is counted. One that runs out of steps may have up to 50 meV left. The size correction (after Kumagai and Oba) uses a static permittivity of 5.0 to 17.5 by axis.", "This method has missed carriers that trap themselves on low-spin Co in its oxides, so it may miss one on Rh here, and a level near a band edge may in truth be deeper.", "The remaining notes are on the crystal's structure and ground state.", "In our tests on compounds of Rh, Ir, Pd, Pt or Au with oxygen or a halogen, the gap in r²SCAN+rVV10 was typically 30 to 50% narrower than HSE06's, which may itself be too wide."], "caution": "Some of these results are doubtful; see the notes after them.", "values": {"host_band_gap_eV": 2.38, "stable_charges": [0, -1], "transition_levels": [{"charges": "0/-1", "above_valence_band_eV": 1.7, "below_conduction_band_eV": 0.68}]}, "structure": {"cell": {"a": 3.276, "c": 4.817}, "sites": [["Rh", "1a", 0, 0, 0], ["S", "1b", "1/3", "2/3", 0.2467], ["F", "1c", "2/3", "1/3", 0.7524]], "relaxed_in": "r²SCAN+rVV10", "starting_structure": "a guess, made by putting other elements into another crystal's structure, and relaxing or resizing it with learned potentials"}, "ground_state": {"method": "r²SCAN+rVV10", "program": "our DFT code", "energy_above_hull_meV_per_atom": 0, "magnetic_order": "none"}, "notes_on_the_results": {"notes": ["VASP then ran DD-RSH-CAM on two of the defect's structures and on the perfect cell, with the atoms held. Those are the states that were stable in r²SCAN or might become so, and the hybrid hasn't tested any other charge. The valence-band top is the perfect cell's highest level, moved by r²SCAN's step from its k-point to the true top, and the gap of 2.4 eV is DD-RSH-CAM's by our DFT code. DD-RSH-CAM's share of exact exchange falls from 100% at short range to 11% at long range, which is the inverse of the crystal's electronic permittivity, and is half way between at 0.4 Å. Where a band edge is made of d levels whose shell isn't full, DD-RSH-CAM's gap can be far too wide: by 1 to 3 eV in the monoxides from MnO to NiO (Liu et al., 2020, J. Phys.: Condens. Matter 32, 015502). In our tests it is 0.7 eV too wide in TiO₂, whose shell is empty, and in LiCoO₂, whose cobalt has no moment, it is 6.5 eV where HSE06 gives 4.2.", "As the Fermi level rises through the gap, the defect's charge goes from 0 to −1. (0/−1) lies 1.70 eV above the valence-band top and 0.68 eV below the conduction-band bottom. No positive state was found to be stable in the gap.", "Counting from the valence-band top, the study from r²SCAN+rVV10's energies, in HSE06's gap of 2.0 eV, has (0/−1) at 1.41 eV. That puts (0/−1) 0.64 eV below HSE06's conduction-band bottom. Not all of that study's levels are settled.", "At a charge of 0, with one unpaired electron and 52% of the atoms' spin on three Rh, its 3 nearest Rh (at first 2.24 Å away) move about 0.05 Å inwards. At a charge of −1, its 3 nearest Rh (at first 2.24 Å away) move about 0.1 Å inwards."]}, "run_times": {"this_property": ["Our DFT code, r²SCAN DFPT permittivity and Born charges with their ground state (3 atoms, 384 k-points, further k-points of its own for the field's response): 7 s on 4 vCPUs (AMD EPYC).", "Our DFT code, RPA@r²SCAN dielectric matrix at one q-point with its ground state (3 atoms, 18 k-points, 402 empty bands, 150 eV screening cutoff): 9 s on 4 vCPUs (Intel Xeon).", "Our DFT code, DD-RSH-CAM single point (3 atoms, 384 k-points): 12 s on 16 vCPUs (Intel Xeon).", "Our DFT code, DD-RSH-CAM's screened stand-in single point with band energies (3 atoms, 384 k-points, bands at 3 k-points): 46 s on 16 vCPUs (Intel Xeon).", "Our DFT code, r²SCAN single point, 2 runs (3 atoms): 3 s (972 k-points) and 4 s (240 k-points) on 4 vCPUs.", "Our DFT code, r²SCAN single point with band energies, 3 runs (3 atoms, 240 k-points): from 3 s (bands at 17 k-points) to 6 s (bands at 193 k-points) on 4 vCPUs (AMD EPYC), summing to 13 s.", "Our DFT code, HSE06 single point with band energies (3 atoms, 384 k-points, bands at 3 k-points): 14 s on 16 vCPUs (Intel Xeon).", "Our DFT code, r²SCAN single point with band energies (3 atoms, 450 k-points, bands at 4 k-points): 7 s on 4 vCPUs (Intel Xeon).", "Our DFT code, r²SCAN DFPT Γ-point phonons, permittivity and Born charges with their ground state (3 atoms, 384 k-points, further k-points of its own for the field's response): 19 s on 4 vCPUs (Intel Xeon).", "pydefect, finite-size charge corrections, 5 runs: 2 to 3 s each on 4 vCPUs, summing to 14 s.", "Its runs, timed or not, include those on the perfect crystal, and the semilocal search for the defect's structures."]}}